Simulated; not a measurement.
{"property": "adsorption energy", "adsorbate": "Cl2", "adsorbate_name": "chlorine", "adsorbate_formula": "Cl2", "surface": "bare NiSi(010), in the setting Pnma, whose b is the shortest axis", "series": ["Adsorption of the halogens on bare NiSi(010), in the setting Pnma, whose b is the shortest axis, changing the halogen", "Adsorption of chlorinating gases on bare NiSi(010), in the setting Pnma, whose b is the shortest axis, changing the gas", "Adsorption of Cl2 on bare silicides and aluminides, changing the compound"], "definition": "The energy of the slab with one adsorbate, less those of the relaxed clean slab and the free adsorbate, so that a negative one means binding. It has no zero-point, thermal or spin–orbit term.", "method": "Plane-wave PAW DFT, with a dipole correction and Gaussian smearing of 0.2 eV, extrapolated to none. r²SCAN+rVV10 relaxed the slabs at a cutoff of 570 eV with a shifted 2×2 mesh, and their energies are single points with a shifted 3×3 mesh. rev-vdW-DF2, vdW-DF2 and RPBE each relaxed the lowest structure and its references again, with no search of its own (so a looser form may be lower in it) and with the slab scaled to its own lattice, at 510 eV (570 for vdW-DF2). The free adsorbate is in a box, at Γ with 0.01 eV of smearing. The DFT code's cutoffs are the middle of a smooth edge, and its single points have its search for lower electronic states. The slab's runs have no spin.", "slab": "The slab was cut from the bulk crystal, with 5 atomic layers. The lowest 2 are held at the bulk's places. Its cell has 40 Ni and 40 Si, and one adsorbate on one side, which is 0.89 per nm².", "search": "The learned potential PET-MAD with D3 and another learned potential proposed poses from 208 starts and 24 further moves. DFT took a few steps in 8 trials, and went on to relax 4. The search was for the whole molecule, and didn't look for its reactions, whose products may lie much lower. Starts were put in contact, so a barrier may lie between the gas and a structure here.", "known_errors": "This sort of face wasn't checked against measurements. On others r²SCAN+rVV10 mostly bound small adsorbates too strongly, with mean errors of 23% for atoms, radicals and CO on bare metals, 31% for other molecules there and 41% on bare conducting compounds. Against the RPA on its own structures, on Cu, Ru, Mo and TiN, r²SCAN+rVV10 bound molecules more strongly by 0.42 eV on average (44%, in 38 cases), and atoms and radicals by 0.45 eV (12%, in 17). rev-vdW-DF2 did so by 21% and 13%. In 70 random cases, two searches that were at least as thorough as this one differed by over 0.05 eV in five (by up to 1.2 eV, or about 50%), and in a sixth only one of them found a minimum with the molecule whole. So a lower structure is missed in a few per cent or more. In 25 cases, 1.3 to 2 times the area moved the energy by 0.02 eV on average (1%), and 0.19 at most. On ten metallic faces two more held layers moved CO's and O's energies by 0.06 eV on average (2%), and by 0.13 at most.", "notes": ["This five-layer slab takes a (1×2) distortion of up to 0.5 Å, which is calculated and not a measured one, and an adsorbate can change it.", "The energies here count from a higher, metastable form."], "outcome": "No start stayed whole when DFT relaxed it, even one that began with no bond to the surface, so there is no value for the whole adsorbate. The rest is for the lowest product of those starts or of the same at other sites, which needn't be the lowest that there is.", "energy_of_that_product_eV": {"r²SCAN+rVV10": -5.19, "rev-vdW-DF2": null, "vdW-DF2": -4.27, "RPBE": -4.24}, "why_null": {"rev-vdW-DF2": "In that functional the slab distorted far from the adsorbate, so its energy isn't that of binding alone."}, "agreement": "The 3 functionals agree on the sign. They span 0.95 eV, or 18% of r²SCAN+rVV10's value.", "in_r²SCAN+rVV10": {"geometry": {"about": "A bond here is a distance within 0.4 Å of the sum of two covalent radii, or 0.3 Å with H.", "binding": "It is split into 2 × Cl (bonded to the surface's Si). Within the adsorbate 1 Cl–Cl bond opened.", "bonds_to_the_surface": {"adsorbate Cl to surface Si": {"ang": [2.09, 2.09], "bond_index_ICOBI": [0.82, 0.82]}}, "height_of_its_lowest_Cl_over_the_outermost_Ni_and_Si_ang": 2.09, "largest_move_in_the_slab_but_for_H_ang": {"Si": 0.11}, "shortest_distance_to_its_periodic_images_ang": 5.09}, "rVV10's_term_within_the_whole_eV": -0.23, "bader_charges_e": {"net_on_the_adsorbate's_atoms": -1.55, "at_its_closest_bonds_before_and_after": {"adsorbate Cl": [0.0, -0.78], "surface Si": [0.27, 0.88]}}, "dipole_of_the_free_adsorbate_debye": 0.0, "work_function_clean_and_covered_eV": [4.81, 5.1], "other_relaxed_structures": [{"binding": "It is split into 2 × Cl (bonded to the surface's Si). Within the adsorbate 1 Cl–Cl bond opened.", "energy_from_the_same_zero_eV": -5.12}], "structure": {"about": "In Å, from the slab's nearest atom, with z along the outward normal.", "cell_ang": [[10.179, 0.0, 0.0], [0.0, 11.095, 0.0], [0.0, 0.0, 24.0]], "adsorbate": ["Cl 0.38 -0.67 1.94", "Cl -4.71 -0.67 1.94"], "nearest_atoms_of_the_slab": ["Si 0.00 0.00 0.00", "Si -5.09 0.00 0.00", "Si -2.54 -2.71 -0.14", "Si 2.55 -2.71 -0.13", "Ni -1.70 1.48 -0.15", "Ni -4.12 -1.62 -1.54", "Ni -6.79 1.49 -0.15", "Ni 0.97 -1.62 -1.54", "Ni 0.88 2.25 -0.26", "Ni -4.21 2.25 -0.26"]}}, "as_the_other_functionals_relaxed_it": {"vdW-DF2": {"lattice_longer_by_percent": 4.0, "bond_from_its_Cl_to_Si_ang": 2.14, "clean_slab's_largest_move_from_r²SCAN+rVV10's_scaled_one_ang": 0.5}, "RPBE": {"lattice_longer_by_percent": 1.8, "bond_from_its_Cl_to_Si_ang": 2.12}}, "orbital_levels_from_the_vacuum_eV": {"about": "An empty level within 1.2 eV of the vacuum is left out.", "r²SCAN+rVV10": {"free_adsorbate": {"highest_filled": -7.58, "lowest_empty": -4.12}}}, "runs_below": "They are those on the slab with its adsorbate, and any that ran out of memory. The references' had like inputs, and are left out with their warnings. The first steps were stopped after six on purpose, which the DFT code can call a failure.", "run_times": ["relaxations with a learned potential, and not DFT (82 atoms): 25 s on one shared H100.", "search for poses with the learned potential PET-MAD-S 1.6.0 and D3 (82 atoms): 586 s on 16 vCPUs (AMD EPYC).", "r²SCAN+rVV10 first steps from several poses in the DFT code, 2 runs (82 atoms): 438 to 656 s each on 8 vCPUs (AMD EPYC, Intel Xeon).", "r²SCAN+rVV10 relaxation, 2 runs (82 atoms): 539 to 799 s each on 8 vCPUs (AMD EPYC, Intel Xeon).", "r²SCAN+rVV10 single point, 2 runs (82 atoms): 281 to 1,148 s each on 8 vCPUs (AMD EPYC, Intel Xeon).", "rev-vdW-DF2 relaxation (82 atoms): 100 s on 8 vCPUs (AMD EPYC).", "rev-vdW-DF2 single point (82 atoms): 83 s on 8 vCPUs (AMD EPYC).", "vdW-DF2 relaxation (82 atoms): 273 s on 8 vCPUs (Intel Xeon).", "vdW-DF2 single point (82 atoms): 176 s on 8 vCPUs (Intel Xeon).", "RPBE relaxation (82 atoms): 65 s on 8 vCPUs (AMD EPYC).", "RPBE single point (82 atoms): 77 s on 8 vCPUs (AMD EPYC)."]}